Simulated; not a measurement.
{"formula": "Ba2AgBi", "space_group": "Fm-3m", "property": "lattice thermal conductivity", "of": {"temperature_K": 600}, "method": {"name": "the phonons' Boltzmann equation with three-phonon, four-phonon and isotope scattering, and wave-like tunnelling between branches, on forces from r²SCAN+rVV10", "program": "The DFT code, phono3py 4.13 and FourPhonon 1.3, with our own scripts for the force constants", "known_error": "In our tests near 300 K, some in PBEsol, crystals that were too anharmonic for this method or had imaginary modes came out at 0.3 to 4 times the measured value."}, "notes": ["The crystal is taken as perfectly ordered, and any mixing of its elements on one kind of site, as in a solid solution, would usually lower the conductivity, and greatly if their masses differ widely.", "Wavevectors q are in the reciprocal axes of the conventional cell.", "The vibrations are calculated without spin–orbit coupling, which can shift them with such heavy atoms."], "caution": "Some of these results are doubtful; see the notes after them.", "values": {"conductivity_W_per_m_K": null}, "structure": {"cell": {"a": 8.346}, "sites": [["Ba", "8c", 0.25, 0.25, 0.25], ["Ag", "4a", 0, 0, 0], ["Bi", "4b", 0.5, 0.5, 0.5]], "relaxed_in": "r²SCAN+rVV10", "starting_structure": "a calculated one from the Alexandria database"}, "ground_state": {"method": "r²SCAN+rVV10", "program": "dft", "energy_above_hull_meV_per_atom": 48, "magnetic_order": "none"}, "notes_on_the_results": {"notes": ["The conductivity isn't settled, since in displacements as large as thermal motion's at 600 K the cubic forces are 33.6% of the harmonic ones, and we trust force constants of the lattice at rest only up to 30%. The fitted force constants give no imaginary phonon.", "Its phonons' widths are on average 9.3% of their frequencies, where we trust this perturbation theory only up to 8%. Without four-phonon scattering, whose calculated rates are unsure once they are so high, the mean width would be 5.7%. The solution itself came to 0.53 W/(m K), as a mean over directions. That and the figures below may be far off, and count as no values. In our tests, crystals that were too anharmonic mostly came out at 0.4 to 0.9 times their measured conductivities, but CuI at 4 times. The force constants were fitted to the forces in 72 randomly displaced supercells, with Born charges found by perturbation theory with r²SCAN.", "The heat capacity is 1.14 MJ/(m³ K). In displacements as large as classical thermal motion's, the cubic forces are 34% of the harmonic ones. The strongest bonds set that figure, which says little of a loosely held atom. Over all the modes, most of which carry little heat, the phonons' widths are on average 9.3% of their frequencies, and would be 5.7% without four-phonon scattering. Four-phonon collisions make 29% of the scattering of those that carry the heat.", "Half of the heat is carried by phonons below 35 cm⁻¹, and nine tenths below 74, in a spectrum that reaches 105. Half is carried by free paths of over 2.6 nm, in modes that hold 4.9% of the heat capacity. Half is carried by phonons that are faster than 1.1 km/s, and half by those that live longer than 2.4 ps. These medians follow whichever modes still carry the heat, so more scattering can raise them.", "By frequency, in steps of 10 cm⁻¹ from zero, the shares of the heat are 4, 17, 18, 19, 8, 8, 11, 8 and 3%, with 3% above 90. By branch, counted from the lowest at each wavevector, the first 6 carry 21, 20, 23, 2, 2 and 6%, and the other 6 together 26%.", "These are the 8 modes with the largest shares of the heat on this mesh of 3,375 wavevectors, each with its number of equivalent wavevectors, its frequency, speed and lifetime, and their joint share: branch 3 at q = (2/15, 0, 0), ×6, 15 cm⁻¹, 2.8 km/s, 34 ps, 5.2%; branch 3 at q = (1/5, 1/15, 1/15), ×24, 24 cm⁻¹, 2.6 km/s, 8.7 ps, 3.5%; branch 3 at q = (1/15, 1/15, 1/15), ×8, 13 cm⁻¹, 2.7 km/s, 11 ps, 2.3%; branch 2 at q = (2/15, 2/15, 0), ×12, 12 cm⁻¹, 1.5 km/s, 30 ps, 2.2%; branch 3 at q = (2/15, 2/15, 0), ×12, 21 cm⁻¹, 2.7 km/s, 7.8 ps, 1.9%; branch 1 at q = (1/5, 1/5, 1/15), ×24, 18 cm⁻¹, 1.3 km/s, 19 ps, 1.7%; branch 1 at q = (1/15, 1/15, 1/15), ×8, 7 cm⁻¹, 1.6 km/s, 23 ps, 1.7%; branch 2 at q = (1/15, 1/15, 1/15), ×8, 7 cm⁻¹, 1.6 km/s, 23 ps, 1.7%. The modes nearest Γ also stand for the longer waves that the mesh misses, so their shares, and those of the lowest frequencies, depend on the mesh. The four-phonon rates are sampled at random, so the lifetime and share of a mode that is scattered mostly that way can be far off.", "It would be 44% higher without four-phonon scattering, the same with one isotope of each element, and the same by relaxation times, which treat every collision as resisting the flow. Tunnelling between modes gives 19% of it, or 0.10 W/(m K), which is left out of the shares of the heat above. Our own correction for the longest sound waves, which phono3py's mesh samples poorly, gives 5% of the conductivity. In grains of 100 nm, whose walls scatter every phonon, it is 0.49 W/(m K), or 92% as much. That includes 0.10 W/(m K) of tunnelling, which was calculated again with the walls' scattering added to the modes' widths. Of the heat in those grains, tunnelling aside, half is carried below 37 cm⁻¹ and nine tenths below 76, and the lowest three branches carry 60%. Tunnelling isn't calculated again for the mean values without four-phonon scattering and with one isotope of each element, but is held at 0.10 W/(m K).", "By the fitted force constants, the lowest optical mode at Γ is 53 cm⁻¹, with 78% of its kinetic energy on Ag and 18% on Bi; and the lowest mode of the waves that double the cell, at X, is 31 cm⁻¹, moving the atoms mostly across the wavevector, with 45% of its kinetic energy on Bi, 28% on Ba and 27% on Ag. Under 40 cm⁻¹ the fit can be off by tens of cm⁻¹, and can hide a weak instability. A mode can be low because its atoms are heavy, so these shares needn't show which atom is held most loosely.", "At 600 K its phonons are strongly damped. Heat then also shifts their frequencies, which is left out, and can change the value by a third or more.", "A separate calculation of its harmonic spectrum, by frozen waves, found no imaginary mode at its own wavevectors.", "The remaining notes are on the crystal's structure and ground state.", "In r²SCAN+rVV10, a gap as narrow as this crystal's is often half the real one, or less."]}, "run_times": {"this_property": ["Drawing of randomly displaced supercells: 1 s on 4 vCPUs (AMD EPYC).", "r²SCAN+rVV10 single point, 76 runs: from 9 s (16 atoms, 45 k-points) to 50 s (32 atoms, 48 k-points) on 16 vCPUs (AMD EPYC), summing to 30 min.", "r²SCAN DFPT permittivity and Born charges with their ground state (4 atoms, 7×7×7 k-mesh, 11×11×11 k-mesh for the density and further k-points of its own for the field's response): 56 s on 4 vCPUs (Intel Xeon 6975P-C).", "phono3py and FourPhonon, phonon Boltzmann transport with three-phonon scattering and randomly sampled four-phonon processes, after a fit of force constants to given forces (4 atoms, 3,375 three-phonon q-points): 1.8 min on 16 vCPUs (AMD EPYC).", "Together these used 8.6 vCPU-hours."]}}